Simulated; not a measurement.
{"formula": "TiCd", "space_group": "P4/nmm", "property": "relaxed structure and formation energy", "method": {"name": "r²SCAN", "program": "dft", "known_error": "On alloys and other crystals with few anions or none in our tests, it missed measured formation enthalpies by 0.05 eV per atom and volumes by 1.5% on average. Its competing phases and elements may have used one too. Put on one zero, their energies agreed within 0.13 meV per atom in nine of ten, but about one magnetic run in fifty ended in another state."}, "notes": ["A learned potential took the relaxation's first steps, and DFT finished it. No distortion of lower symmetry was looked for, except any that an order of spins or orbitals brings, so the crystal may be unstable against one.", "The hull is built from a list of measured and predicted phases of these elements, in the same method. Most of those were relaxed by a learned potential and then loosely by DFT, which in a few left the potential's cell as it was.", "In our tests the cohesive energies of 22 transition metals missed by 0.4 eV per atom on average, and a compound carries its elements' errors in proportion.", "The states at the Fermi level are averaged over about 0.1 eV.", "The formation energy is relative to ω-Ti (lower in r²SCAN than its usual form) and hcp Cd."], "caution": "Some of these results are doubtful; see the notes after them.", "structure": {"origin_choice": 2, "cell": {"a": 2.873, "c": 9.115}, "sites": [["Ti", "2c", 0.25, 0.25, 0.1124], ["Cd", "2c", 0.25, 0.25, 0.6328]], "relaxed_in": "r²SCAN", "before_relaxation": {"source": "a measured one from the Crystallography Open Database", "space_group": "P4/nmm", "origin_choice": 2, "cell": {"a": 2.904, "c": 8.954}, "sites": [["Ti", "2c", 0.25, 0.25, 0.108], ["Cd", "2c", 0.25, 0.25, 0.63]]}}, "values": {"formation_energy_eV_per_atom": -0.074, "energy_above_hull_meV_per_atom": 0, "cohesive_energy_eV_per_atom": 2.95, "band_gap_eV": 0.0, "states_at_fermi_level_per_eV_per_atom": 0.58, "unenhanced_sommerfeld_coefficient_mJ_per_K2_per_mol_of_atoms": 1.38, "density_g_per_cm3": 7.08, "volume_Å3_per_atom": 18.81, "magnetic_order": "antiferromagnetic", "kind_of_order_is_decided_in_this_method": true, "net_moment_μB_per_formula_unit": 0.0, "dimensions_of_bonding": 3, "is_polar": false, "nearest_neighbours_Å": {"Cd–Cd": 2.87, "Ti–Ti": 2.87}, "neighbours": {"Ti": "8 Ti (4 at 2.87 and 4 at 2.88 Å) and 4 Cd at 3.09 Å [cuboctahedron]", "Cd": "8 Cd (4 at 2.87 and 4 at 3.16 Å) and 4 Ti at 3.09 Å [cuboctahedron]"}, "lowest_mixture_of_other_formulas": [{"formula": "Ti4Cd3", "space_group": "I4/mmm", "share_of_atoms": 0.875, "formation_energy_eV_per_atom": -0.076, "structure_is_from": "Alexandria"}, {"formula": "Cd", "share_of_atoms": 0.125}], "energy_above_that_mixture_meV_per_atom": -8}, "measured": ["Measured at an unlisted temperature: a = 2.904 Å and c = 8.954 Å (Transactions of the Metallurgical Society of AIME 224, 867, 1962; COD 1525204). The relaxed volume is 0.4% smaller. In the measured cell, the relaxed fractional coordinates put every atom within 0.04 Å of its measured place.", "Measured: volume 18.88 Å³/atom (diffraction)."], "notes_on_the_results": {"notes": ["In a separate calculation of its elastic constants at 0 K, a strain lowered the structure's energy, so it came out mechanically unstable. These values are for it undistorted.", "Learned potentials relaxed some other structures of this formula and put them higher, and DFT didn't calculate them. The nearest are in space groups P4/mmm and Pm-3m, and are estimated to lie about 80 and 160 meV per atom higher.", "The relaxed crystal is itself among the listed phases, one from the Materials Project, and the Materials Project or the COD lists a sample in its space group.", "Only some starts reach its moments, and DFT often gives such a metal moments that the real one lacks, so this one's may not be real."]}, "run_times": {"relaxation_and_ground_state": ["r²SCAN single point, 10 runs: from 3 s (4 atoms, 400 k-points, light settings) to 29 s (8 atoms, 200 k-points, spin-polarised, light settings) on 4 vCPUs, summing to 73 s.", "r²SCAN single point (8 atoms, 216 k-points, spin-polarised, light settings): 4 s on 16 vCPUs (AMD EPYC).", "r²SCAN single point (8 atoms, 216 k-points, spin-polarised, light settings): 3 s on one H100 GPU.", "r²SCAN relaxation, 4 runs (4 atoms): from 5 s (486 k-points, 5 steps) to 99 s (2,890 k-points, spin-polarised, 5 steps) on 4 vCPUs (Intel Xeon), summing to 2.8 min.", "r²SCAN relaxation (4 atoms, 2,890 k-points, 5 steps): 12 s on 16 vCPUs (Intel Xeon).", "r²SCAN single point with band energies (4 atoms, 2,890 k-points, bands at 256 k-points, spin-polarised): 58 s on 4 vCPUs (Intel Xeon Platinum 8488C).", "Together these used 24 vCPU-minutes and 3 s of an H100."]}}